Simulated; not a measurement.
{"material": "amorphous Ba₂Ta₂O₇ on GaN", "family": "amorphous insulators on GaN and silicon carbide", "design": {"channel": "GaN", "host": "Ba", "guest": "Ta", "share": 0.5, "nitrogen": 0}, "what": "one periodic stack of amorphous Ba₂Ta₂O₇ and GaN(0001), with two interfaces", "formula": "Ba18Ga120Ta18H18N120O72", "method": "Quenched from the melt with the learned potential PET-MAD, and partly relaxed in r²SCAN with the channel's inner planes held. The barriers use this stack's line-up, HSE06 edges for the channel, and dielectric-dependent PBE0 edges for the vibrating glass. The channel is two mirrored halves, whose backs are capped with hydrogen and face each other across a gap.", "check_against_measurements": {"summary": "Barriers for holes were compared with 18 photoemission values from three groups, mostly of simple oxides on GaN. A change of insulator within one group's values was 0.63 eV off, against 1.03 eV for predicting no change, but among the metal oxides alone it was hardly better than predicting no change. Barriers for electrons failed the same check (1.6 eV off, no better than no change), and oxynitrides, the interface's own dipole and the other properties are unchecked.", "properties": {"barrier for holes": {"bar": "missed, with an error in a change of 0.63 eV, where 0.5 was allowed and predicting no change gives 1.03", "least_change_taken_as_resolved": "0.65 eV"}}, "failed": {"barrier for electrons": "an error in a change of 1.63 eV, against a bar of 0.50 and 1.60 for predicting no change"}}, "known_limit": "Against 12 measured cases on GaN and SiC, ten of this method's conduction edges were within about 0.8 eV, as often high as low. MgO's was about 3 eV too low, and that of an oxide of Al and Ti 1.5 eV too high. So a change in the barrier for electrons between insulators was no better than predicting none.", "caveats": ["By our own rule, a cell is partly crystallised if its cations' strongest Bragg peak is over half a perfect crystal's. Glassy ones have 0.15 to 0.4 of it, and some lie between.", "The hybrid's gaps of these glasses can miss those of real films by about 2 eV either way. Silica's is 9.9 eV against a measured 8.9 (Afanas'ev and Stesmans, 2000), and MgO's barriers on GaN are 2.3 eV for holes and 0.1 for electrons, against a measured 1.2 and 2.8 (Supardan and colleagues, 2019)."], "against_photoemission": "This very pair wasn't compared. In the check's Ta₂O₅ on GaN, the insulator's conduction edge over the channel's valence edge is 0.78 eV above one group's measured value, and the barrier for holes is 0.44 eV above one group's measured value. This design may miss by another amount.", "quench_ps": 13.8, "partly_crystallised": false, "strongest_bragg_peak_of_the_cations": 0.185, "barriers_ev": {"electrons": 2.117, "holes": 0.947}, "r2scan_gap_at_one_k_point_ev": 2.063, "largest_force_left_ev_angstrom": 0.452, "structure_from_learned_potential": {"lattice_angstrom": [[9.567, 5.524, 0.0], [-9.567, 5.524, 0.0], [0.0, 0.0, 49.805]], "sites_fractional": [["Ga", 0.0022, 0.4995, 0.5634], ["Ga", 0.1683, 0.8303, 0.5633], ["Ga", 0.0047, 0.9925, 0.5617], ["Ga", 0.1516, 0.3171, 0.5638], ["Ga", 0.3363, 0.6597, 0.5674], ["Ga", 0.3322, 0.1633, 0.5617], ["Ga", 0.4975, 0.5004, 0.5572], ["Ga", 0.6738, 0.8438, 0.567], ["Ga", 0.5002, 0.9999, 0.5627], ["Ga", 0.6687, 0.3347, 0.5637], ["Ga", 0.8359, 0.6659, 0.5651], ["Ga", 0.8294, 0.1729, 0.56], ["N", 0.1729, 0.6651, 0.5517], ["N", 0.3322, 0.9969, 0.5498], ["N", 0.1669, 0.1615, 0.5495], ["N", 0.3239, 0.488, 0.551], ["N", 0.5028, 0.8316, 0.5522], ["N", 0.5011, 0.3343, 0.5501], ["N", 0.6675, 0.6706, 0.5527], ["N", 0.8392, 0.004, 0.5507], ["N", 0.6619, 0.1681, 0.549], ["N", 0.8339, 0.5002, 0.5511], ["N", 0.9999, 0.8265, 0.5495], ["N", 0.9997, 0.3349, 0.549], ["Ga", 0.1681, 0.6666, 0.5121], ["Ga", 0.3329, 0.9988, 0.511], ["Ga", 0.1666, 0.1663, 0.5108], ["Ga", 0.33, 0.4988, 0.5112], ["Ga", 0.5004, 0.8325, 0.5125], ["Ga", 0.5004, 0.3322, 0.5105], ["Ga", 0.6692, 0.6698, 0.5116], ["Ga", 0.834, 0.0001, 0.5114], ["Ga", 0.6655, 0.1667, 0.5105], ["Ga", 0.8337, 0.5002, 0.5117], ["Ga", 0.0004, 0.8324, 0.5109], ["Ga", 0.0005, 0.3342, 0.5105], ["N", 0.0, 0.5, 0.4983], ["N", 0.1667, 0.8333, 0.4983], ["N", 0.0, 0.0, 0.4983], ["N", 0.1667, 0.3333, 0.4983], ["N", 0.3333, 0.6667, 0.4983], ["N", 0.3333, 0.1667, 0.4983], ["N", 0.5, 0.5, 0.4983], ["N", 0.6667, 0.8333, 0.4983], ["N", 0.5, 0.0, 0.4983], ["N", 0.6667, 0.3333, 0.4983], ["N", 0.8333, 0.6667, 0.4983], ["N", 0.8333, 0.1667, 0.4983], ["Ga", 0.0, 0.5, 0.4591], ["Ga", 0.1667, 0.8333, 0.4591], ["Ga", 0.0, 0.0, 0.4591], ["Ga", 0.1667, 0.3333, 0.4591], ["Ga", 0.3333, 0.6667, 0.4591], ["Ga", 0.3333, 0.1667, 0.4591], ["Ga", 0.5, 0.5, 0.4591], ["Ga", 0.6667, 0.8333, 0.4591], ["Ga", 0.5, 0.0, 0.4591], ["Ga", 0.6667, 0.3333, 0.4591], ["Ga", 0.8333, 0.6667, 0.4591], ["Ga", 0.8333, 0.1667, 0.4591], ["N", 0.1667, 0.6667, 0.4462], ["N", 0.3333, 1.0, 0.4462], ["N", 0.1667, 0.1667, 0.4462], ["N", 0.3333, 0.5, 0.4462], ["N", 0.5, 0.8333, 0.4462], ["N", 0.5, 0.3333, 0.4462], ["N", 0.6667, 0.6667, 0.4462], ["N", 0.8333, 1.0, 0.4462], ["N", 0.6667, 0.1667, 0.4462], ["N", 0.8333, 0.5, 0.4462], ["N", 0.0, 0.8333, 0.4462], ["N", 1.0, 0.3333, 0.4462], ["Ga", 0.1667, 0.6667, 0.4069], ["Ga", 0.3333, 1.0, 0.4069], ["Ga", 0.1667, 0.1667, 0.4069], ["Ga", 0.3333, 0.5, 0.4069], ["Ga", 0.5, 0.8333, 0.4069], ["Ga", 0.5, 0.3333, 0.4069], ["Ga", 0.6667, 0.6667, 0.4069], ["Ga", 0.8333, 1.0, 0.4069], ["Ga", 0.6667, 0.1667, 0.4069], ["Ga", 0.8333, 0.5, 0.4069], ["Ga", 0.0, 0.8333, 0.4069], ["Ga", 1.0, 0.3333, 0.4069], ["N", 0.0, 0.5, 0.3941], ["N", 0.1667, 0.8333, 0.3941], ["N", 0.0, 0.0, 0.3941], ["N", 0.1667, 0.3333, 0.3941], ["N", 0.3333, 0.6667, 0.3941], ["N", 0.3333, 0.1667, 0.3941], ["N", 0.5, 0.5, 0.3941], ["N", 0.6667, 0.8333, 0.3941], ["N", 0.5, 0.0, 0.3941], ["N", 0.6667, 0.3333, 0.3941], ["N", 0.8333, 0.6667, 0.3941], ["N", 0.8333, 0.1667, 0.3941], ["Ga", 0.0, 0.5, 0.3548], ["Ga", 0.1667, 0.8333, 0.3548], ["Ga", 0.0, 0.0, 0.3548], ["Ga", 0.1667, 0.3333, 0.3548], ["Ga", 0.3333, 0.6667, 0.3548], ["Ga", 0.3333, 0.1667, 0.3548], ["Ga", 0.5, 0.5, 0.3548], ["Ga", 0.6667, 0.8333, 0.3548], ["Ga", 0.5, 0.0, 0.3548], ["Ga", 0.6667, 0.3333, 0.3548], ["Ga", 0.8333, 0.6667, 0.3548], ["Ga", 0.8333, 0.1667, 0.3548], ["N", 0.1667, 0.6667, 0.3419], ["N", 0.3333, 1.0, 0.3419], ["N", 0.1667, 0.1667, 0.3419], ["N", 0.3333, 0.5, 0.3419], ["N", 0.5, 0.8333, 0.3419], ["N", 0.5, 0.3333, 0.3419], ["N", 0.6667, 0.6667, 0.3419], ["N", 0.8333, 1.0, 0.3419], ["N", 0.6667, 0.1667, 0.3419], ["N", 0.8333, 0.5, 0.3419], ["N", 0.0, 0.8333, 0.3419], ["N", 1.0, 0.3333, 0.3419], ["H", 0.3333, 1.0, 0.3214], ["H", 0.1667, 0.1667, 0.3214], ["H", 0.3333, 0.5, 0.3214], ["H", 0.5, 0.8333, 0.3214], ["H", 0.6667, 0.6667, 0.3214], ["H", 0.6667, 0.1667, 0.3214], ["H", 0.8333, 0.5, 0.3214], ["H", 0.0, 0.8333, 0.3214], ["H", 1.0, 0.3333, 0.3214], ["Ga", 0.0003, 0.5078, 0.0035], ["Ga", 0.167, 0.8343, 0.0003], ["Ga", 0.9997, 0.9973, 0.0088], ["Ga", 0.1614, 0.3274, 0.0022], ["Ga", 0.329, 0.6648, 0.9993], ["Ga", 0.3398, 0.1719, 0.9995], ["Ga", 0.4907, 0.5018, 0.9994], ["Ga", 0.6668, 0.8348, 0.9955], ["Ga", 0.4951, 0.9973, 0.9982], ["Ga", 0.6699, 0.3336, 0.0005], ["Ga", 0.8231, 0.6611, 0.996], ["Ga", 0.8305, 0.1684, 0.9999], ["N", 0.1693, 0.6719, 0.0137], ["N", 0.3317, 0.0023, 0.0131], ["N", 0.1694, 0.1641, 0.0139], ["N", 0.325, 0.4982, 0.014], ["N", 0.4984, 0.8314, 0.0112], ["N", 0.5029, 0.3387, 0.0122], ["N", 0.6615, 0.668, 0.0113], ["N", 0.8338, 0.0027, 0.0126], ["N", 0.662, 0.1618, 0.0127], ["N", 0.8304, 0.5036, 0.0138], ["N", 0.9945, 0.8268, 0.0123], ["N", 0.9972, 0.3348, 0.0135], ["Ga", 0.1684, 0.6678, 0.0526], ["Ga", 0.3339, 0.0006, 0.0518], ["Ga", 0.1696, 0.1682, 0.0535], ["Ga", 0.3333, 0.5009, 0.0524], ["Ga", 0.5001, 0.8331, 0.0508], ["Ga", 0.501, 0.3348, 0.0517], ["Ga", 0.6664, 0.6674, 0.0506], ["Ga", 0.8301, 0.9998, 0.0526], ["Ga", 0.6653, 0.1656, 0.0518], ["Ga", 0.832, 0.5008, 0.0523], ["Ga", 0.9989, 0.8289, 0.0525], ["Ga", 0.9994, 0.3332, 0.0525], ["N", 0.0, 0.5, 0.065], ["N", 0.1667, 0.8333, 0.065], ["N", 0.0, 0.0, 0.065], ["N", 0.1667, 0.3333, 0.065], ["N", 0.3333, 0.6667, 0.065], ["N", 0.3333, 0.1667, 0.065], ["N", 0.5, 0.5, 0.065], ["N", 0.6667, 0.8333, 0.065], ["N", 0.5, 0.0, 0.065], ["N", 0.6667, 0.3333, 0.065], ["N", 0.8333, 0.6667, 0.065], ["N", 0.8333, 0.1667, 0.065], ["Ga", 0.0, 0.5, 0.1043], ["Ga", 0.1667, 0.8333, 0.1043], ["Ga", 0.0, 0.0, 0.1043], ["Ga", 0.1667, 0.3333, 0.1043], ["Ga", 0.3333, 0.6667, 0.1043], ["Ga", 0.3333, 0.1667, 0.1043], ["Ga", 0.5, 0.5, 0.1043], ["Ga", 0.6667, 0.8333, 0.1043], ["Ga", 0.5, 0.0, 0.1043], ["Ga", 0.6667, 0.3333, 0.1043], ["Ga", 0.8333, 0.6667, 0.1043], ["Ga", 0.8333, 0.1667, 0.1043], ["N", 0.1667, 0.6667, 0.1171], ["N", 0.3333, 1.0, 0.1171], ["N", 0.1667, 0.1667, 0.1171], ["N", 0.3333, 0.5, 0.1171], ["N", 0.5, 0.8333, 0.1171], ["N", 0.5, 0.3333, 0.1171], ["N", 0.6667, 0.6667, 0.1171], ["N", 0.8333, 1.0, 0.1171], ["N", 0.6667, 0.1667, 0.1171], ["N", 0.8333, 0.5, 0.1171], ["N", 0.0, 0.8333, 0.1171], ["N", 1.0, 0.3333, 0.1171], ["Ga", 0.1667, 0.6667, 0.1564], ["Ga", 0.3333, 1.0, 0.1564], ["Ga", 0.1667, 0.1667, 0.1564], ["Ga", 0.3333, 0.5, 0.1564], ["Ga", 0.5, 0.8333, 0.1564], ["Ga", 0.5, 0.3333, 0.1564], ["Ga", 0.6667, 0.6667, 0.1564], ["Ga", 0.8333, 1.0, 0.1564], ["Ga", 0.6667, 0.1667, 0.1564], ["Ga", 0.8333, 0.5, 0.1564], ["Ga", 0.0, 0.8333, 0.1564], ["Ga", 1.0, 0.3333, 0.1564], ["N", 0.0, 0.5, 0.1693], ["N", 0.1667, 0.8333, 0.1693], ["N", 0.0, 0.0, 0.1693], ["N", 0.1667, 0.3333, 0.1693], ["N", 0.3333, 0.6667, 0.1693], ["N", 0.3333, 0.1667, 0.1693], ["N", 0.5, 0.5, 0.1693], ["N", 0.6667, 0.8333, 0.1693], ["N", 0.5, 0.0, 0.1693], ["N", 0.6667, 0.3333, 0.1693], ["N", 0.8333, 0.6667, 0.1693], ["N", 0.8333, 0.1667, 0.1693], ["Ga", 0.0, 0.5, 0.2086], ["Ga", 0.1667, 0.8333, 0.2086], ["Ga", 0.0, 0.0, 0.2086], ["Ga", 0.1667, 0.3333, 0.2086], ["Ga", 0.3333, 0.6667, 0.2086], ["Ga", 0.3333, 0.1667, 0.2086], ["Ga", 0.5, 0.5, 0.2086], ["Ga", 0.6667, 0.8333, 0.2086], ["Ga", 0.5, 0.0, 0.2086], ["Ga", 0.6667, 0.3333, 0.2086], ["Ga", 0.8333, 0.6667, 0.2086], ["Ga", 0.8333, 0.1667, 0.2086], ["N", 0.1667, 0.6667, 0.2214], ["N", 0.3333, 1.0, 0.2214], ["N", 0.1667, 0.1667, 0.2214], ["N", 0.3333, 0.5, 0.2214], ["N", 0.5, 0.8333, 0.2214], ["N", 0.5, 0.3333, 0.2214], ["N", 0.6667, 0.6667, 0.2214], ["N", 0.8333, 1.0, 0.2214], ["N", 0.6667, 0.1667, 0.2214], ["N", 0.8333, 0.5, 0.2214], ["N", 0.0, 0.8333, 0.2214], ["N", 1.0, 0.3333, 0.2214], ["H", 0.3333, 1.0, 0.2419], ["H", 0.1667, 0.1667, 0.2419], ["H", 0.3333, 0.5, 0.2419], ["H", 0.5, 0.8333, 0.2419], ["H", 0.6667, 0.6667, 0.2419], ["H", 0.6667, 0.1667, 0.2419], ["H", 0.8333, 0.5, 0.2419], ["H", 0.0, 0.8333, 0.2419], ["H", 1.0, 0.3333, 0.2419], ["O", 0.8096, 0.6577, 0.96], ["O", 0.6207, 0.78, 0.8818], ["O", 0.4887, 0.3235, 0.8847], ["Ba", 0.0133, 0.5094, 0.7081], ["Ta", 0.2992, 0.1091, 0.6659], ["Ta", 0.0089, 0.8159, 0.6233], ["O", 0.5234, 0.7185, 0.7297], ["O", 0.1015, 0.4688, 0.6565], ["Ba", 0.3264, 0.1991, 0.7926], ["Ba", 0.6006, 0.0367, 0.8213], ["Ta", 0.975, 0.4892, 0.6363], ["O", 0.2439, 0.4836, 0.7185], ["O", 0.3002, 0.6334, 0.9616], ["O", 0.7303, 0.5494, 0.7672], ["O", 0.3663, 0.6326, 0.6017], ["O", 0.0844, 0.1299, 0.8162], ["O", 0.7111, 0.3379, 0.9646], ["O", 0.0023, 0.4824, 0.5996], ["O", 0.9738, 0.1176, 0.7646], ["Ta", 0.8513, 0.9468, 0.6713], ["Ba", 0.2115, 0.0202, 0.8742], ["O", 0.4532, 0.2819, 0.6463], ["O", 0.6467, 0.3265, 0.6006], ["Ba", 0.5087, 0.9828, 0.7087], ["Ba", 0.9541, 0.3474, 0.8792], ["Ba", 0.7851, 0.8003, 0.7426], ["O", 0.4978, 0.025, 0.599], ["O", 0.6952, 0.8788, 0.9606], ["O", 0.778, 0.1326, 0.7274], ["O", 0.1581, 0.2909, 0.9659], ["O", 0.9177, 0.2302, 0.8078], ["O", 0.4308, 0.1484, 0.8356], ["Ta", 0.8998, 0.0228, 0.7991], ["Ta", 0.8857, 0.3723, 0.9475], ["Ba", 0.505, 0.8369, 0.9271], ["O", 0.9936, 0.9702, 0.5997], ["O", 0.8535, 0.8065, 0.6508], ["O", 0.2678, 0.4048, 0.7999], ["Ta", 0.8458, 0.2023, 0.76], ["Ba", 0.9813, 0.7156, 0.9258], ["O", 0.8517, 0.1975, 0.963], ["O", 0.1696, 0.8447, 0.9633], ["O", 0.4562, 0.9833, 0.9624], ["O", 0.1098, 0.7179, 0.7835], ["O", 0.9256, 0.872, 0.883], ["Ta", 0.4926, 0.1762, 0.6177], ["O", 0.0648, 0.3949, 0.9295], ["O", 0.3678, 0.1808, 0.9622], ["O", 0.6143, 0.4643, 0.8341], ["Ta", 0.6562, 0.382, 0.7494], ["O", 0.7994, 0.9698, 0.8361], ["O", 0.1418, 0.9643, 0.6476], ["O", 0.6696, 0.893, 0.6771], ["O", 0.8196, 0.1795, 0.597], ["Ta", 0.2589, 0.4607, 0.9455], ["O", 0.0852, 0.2413, 0.5979], ["Ba", 0.8784, 0.6282, 0.8106], ["O", 0.8066, 0.3744, 0.6517], ["O", 0.7176, 0.2717, 0.8549], ["O", 0.3435, 0.1677, 0.5986], ["Ta", 0.1429, 0.8234, 0.7524], ["Ta", 0.5699, 0.306, 0.8535], ["O", 0.1869, 0.0068, 0.7591], ["O", 0.0978, 0.5031, 0.8259], ["Ba", 0.9431, 0.0515, 0.94], ["O", 0.1488, 0.0041, 0.9255], ["O", 0.8297, 0.0711, 0.8946], ["O", 0.1483, 0.8302, 0.6], ["Ta", 0.7962, 0.9212, 0.8729], ["Ta", 0.3049, 0.0071, 0.9438], ["O", 0.6965, 0.2538, 0.7691], ["O", 0.73, 0.0074, 0.7828], ["O", 0.361, 0.7419, 0.6835], ["O", 0.9196, 0.1073, 0.6475], ["Ba", 0.4233, 0.5296, 0.865], ["O", 0.288, 0.8045, 0.7381], ["O", 0.4661, 0.3091, 0.7491], ["O", 0.7246, 0.4201, 0.7147], ["O", 0.3244, 0.0701, 0.7002], ["O", 0.8349, 0.4235, 0.9156], ["O", 0.1206, 0.7823, 0.8465], ["O", 0.9996, 0.6664, 0.6461], ["Ba", 0.2784, 0.4027, 0.6361], ["O", 0.4348, 0.4861, 0.9641], ["O", 0.8807, 0.8507, 0.7925], ["O", 0.4418, 0.053, 0.6494], ["Ba", 0.6809, 0.5076, 0.6668], ["O", 0.2676, 0.6519, 0.8725], ["Ta", 0.4039, 0.622, 0.7013], ["Ba", 0.478, 0.8348, 0.6348], ["Ba", 0.2819, 0.6104, 0.7693], ["O", 0.4732, 0.5504, 0.6754], ["O", 0.2196, 0.2181, 0.6736], ["Ba", 0.5753, 0.4177, 0.9341], ["O", 0.9886, 0.3819, 0.7533], ["O", 0.3704, 0.9815, 0.9112], ["O", 0.3773, 0.7806, 0.8195], ["O", 0.7262, 0.9078, 0.6023], ["O", 0.9377, 0.9705, 0.7035], ["O", 0.9985, 0.5327, 0.9666], ["O", 0.1547, 0.322, 0.8561], ["Ba", 0.1794, 0.1937, 0.7242], ["Ta", 0.1078, 0.3233, 0.8206], ["O", 0.8555, 0.682, 0.6015], ["Ta", 0.904, 0.0832, 0.6102], ["Ta", 0.2167, 0.6879, 0.8401], ["O", 0.9896, 0.7279, 0.7303], ["O", 0.3519, 0.483, 0.914]]}, "structure_after_r2scan": {"lattice_angstrom": [[9.567, 5.524, 0.0], [-9.567, 5.524, 0.0], [0.0, 0.0, 49.805]], "sites_fractional": [["Ga", 0.0045, 0.5015, 0.5621], ["Ga", 0.1674, 0.8287, 0.5636], ["Ga", 0.0082, 0.9934, 0.5626], ["Ga", 0.1539, 0.3166, 0.5641], ["Ga", 0.3368, 0.6598, 0.5672], ["Ga", 0.3406, 0.167, 0.5644], ["Ga", 0.4986, 0.5009, 0.5577], ["Ga", 0.6752, 0.8448, 0.5664], ["Ga", 0.5037, 0.0047, 0.5643], ["Ga", 0.6724, 0.3387, 0.5625], ["Ga", 0.8348, 0.6661, 0.5637], ["Ga", 0.8324, 0.1766, 0.5616], ["N", 0.1751, 0.6666, 0.5512], ["N", 0.334, 0.9977, 0.5512], ["N", 0.1727, 0.1616, 0.5506], ["N", 0.325, 0.4884, 0.5511], ["N", 0.5039, 0.8348, 0.5527], ["N", 0.5037, 0.3364, 0.5499], ["N", 0.6672, 0.6719, 0.5519], ["N", 0.8429, 0.0074, 0.5513], ["N", 0.6656, 0.1696, 0.5493], ["N", 0.8378, 0.5035, 0.5498], ["N", 0.0015, 0.8283, 0.5494], ["N", 0.0021, 0.3349, 0.5491], ["Ga", 0.1685, 0.6672, 0.5119], ["Ga", 0.3334, 0.9995, 0.5119], ["Ga", 0.1679, 0.1662, 0.5115], ["Ga", 0.3301, 0.4987, 0.5114], ["Ga", 0.5005, 0.8336, 0.5128], ["Ga", 0.5, 0.3321, 0.5107], ["Ga", 0.6686, 0.6695, 0.5114], ["Ga", 0.8348, 0.001, 0.5118], ["Ga", 0.666, 0.1665, 0.5108], ["Ga", 0.8342, 0.5007, 0.5111], ["Ga", 0.0008, 0.8329, 0.5109], ["Ga", 0.0005, 0.3337, 0.5107], ["N", 0.0, 0.5, 0.4983], ["N", 0.1667, 0.8333, 0.4983], ["N", 0.0, 0.0, 0.4983], ["N", 0.1667, 0.3333, 0.4983], ["N", 0.3333, 0.6667, 0.4983], ["N", 0.3333, 0.1667, 0.4983], ["N", 0.5, 0.5, 0.4983], ["N", 0.6667, 0.8333, 0.4983], ["N", 0.5, 0.0, 0.4983], ["N", 0.6667, 0.3333, 0.4983], ["N", 0.8333, 0.6667, 0.4983], ["N", 0.8333, 0.1667, 0.4983], ["Ga", 0.0, 0.5, 0.4591], ["Ga", 0.1667, 0.8333, 0.4591], ["Ga", 0.0, 0.0, 0.4591], ["Ga", 0.1667, 0.3333, 0.4591], ["Ga", 0.3333, 0.6667, 0.4591], ["Ga", 0.3333, 0.1667, 0.4591], ["Ga", 0.5, 0.5, 0.4591], ["Ga", 0.6667, 0.8333, 0.4591], ["Ga", 0.5, 0.0, 0.4591], ["Ga", 0.6667, 0.3333, 0.4591], ["Ga", 0.8333, 0.6667, 0.4591], ["Ga", 0.8333, 0.1667, 0.4591], ["N", 0.1667, 0.6667, 0.4462], ["N", 0.3333, 1.0, 0.4462], ["N", 0.1667, 0.1667, 0.4462], ["N", 0.3333, 0.5, 0.4462], ["N", 0.5, 0.8333, 0.4462], ["N", 0.5, 0.3333, 0.4462], ["N", 0.6667, 0.6667, 0.4462], ["N", 0.8333, 1.0, 0.4462], ["N", 0.6667, 0.1667, 0.4462], ["N", 0.8333, 0.5, 0.4462], ["N", 0.0, 0.8333, 0.4462], ["N", 1.0, 0.3333, 0.4462], ["Ga", 0.1667, 0.6667, 0.4069], ["Ga", 0.3333, 1.0, 0.4069], ["Ga", 0.1667, 0.1667, 0.4069], ["Ga", 0.3333, 0.5, 0.4069], ["Ga", 0.5, 0.8333, 0.4069], ["Ga", 0.5, 0.3333, 0.4069], ["Ga", 0.6667, 0.6667, 0.4069], ["Ga", 0.8333, 1.0, 0.4069], ["Ga", 0.6667, 0.1667, 0.4069], ["Ga", 0.8333, 0.5, 0.4069], ["Ga", 0.0, 0.8333, 0.4069], ["Ga", 1.0, 0.3333, 0.4069], ["N", 0.0, 0.5, 0.3941], ["N", 0.1667, 0.8333, 0.3941], ["N", 0.0, 0.0, 0.3941], ["N", 0.1667, 0.3333, 0.3941], ["N", 0.3333, 0.6667, 0.3941], ["N", 0.3333, 0.1667, 0.3941], ["N", 0.5, 0.5, 0.3941], ["N", 0.6667, 0.8333, 0.3941], ["N", 0.5, 0.0, 0.3941], ["N", 0.6667, 0.3333, 0.3941], ["N", 0.8333, 0.6667, 0.3941], ["N", 0.8333, 0.1667, 0.3941], ["Ga", 0.0, 0.5, 0.3548], ["Ga", 0.1667, 0.8333, 0.3548], ["Ga", 0.0, 0.0, 0.3548], ["Ga", 0.1667, 0.3333, 0.3548], ["Ga", 0.3333, 0.6667, 0.3548], ["Ga", 0.3333, 0.1667, 0.3548], ["Ga", 0.5, 0.5, 0.3548], ["Ga", 0.6667, 0.8333, 0.3548], ["Ga", 0.5, 0.0, 0.3548], ["Ga", 0.6667, 0.3333, 0.3548], ["Ga", 0.8333, 0.6667, 0.3548], ["Ga", 0.8333, 0.1667, 0.3548], ["N", 0.1667, 0.6667, 0.3419], ["N", 0.3333, 1.0, 0.3419], ["N", 0.1667, 0.1667, 0.3419], ["N", 0.3333, 0.5, 0.3419], ["N", 0.5, 0.8333, 0.3419], ["N", 0.5, 0.3333, 0.3419], ["N", 0.6667, 0.6667, 0.3419], ["N", 0.8333, 1.0, 0.3419], ["N", 0.6667, 0.1667, 0.3419], ["N", 0.8333, 0.5, 0.3419], ["N", 0.0, 0.8333, 0.3419], ["N", 1.0, 0.3333, 0.3419], ["H", 0.3333, 1.0, 0.3214], ["H", 0.1667, 0.1667, 0.3214], ["H", 0.3333, 0.5, 0.3214], ["H", 0.5, 0.8333, 0.3214], ["H", 0.6667, 0.6667, 0.3214], ["H", 0.6667, 0.1667, 0.3214], ["H", 0.8333, 0.5, 0.3214], ["H", 0.0, 0.8333, 0.3214], ["H", 1.0, 0.3333, 0.3214], ["Ga", 0.0016, 0.509, 0.0032], ["Ga", 0.1684, 0.836, 0.0002], ["Ga", 0.0006, 0.9986, 0.0083], ["Ga", 0.1638, 0.3295, 0.0017], ["Ga", 0.3311, 0.6671, 0.9996], ["Ga", 0.3418, 0.1732, 0.9993], ["Ga", 0.4929, 0.5039, 0.9992], ["Ga", 0.6711, 0.838, 0.9955], ["Ga", 0.4967, 0.9987, 0.9986], ["Ga", 0.672, 0.3351, 1.0], ["Ga", 0.8238, 0.6616, 0.9964], ["Ga", 0.8325, 0.1705, 0.9993], ["N", 0.1706, 0.6733, 0.0137], ["N", 0.333, 0.0036, 0.0132], ["N", 0.1711, 0.1657, 0.0135], ["N", 0.3269, 0.4998, 0.0138], ["N", 0.5011, 0.8331, 0.0112], ["N", 0.5049, 0.3405, 0.0119], ["N", 0.6631, 0.6698, 0.0115], ["N", 0.8358, 0.0055, 0.0128], ["N", 0.6642, 0.1639, 0.0125], ["N", 0.8321, 0.5041, 0.0138], ["N", 0.9958, 0.8282, 0.0123], ["N", 0.9994, 0.3366, 0.0132], ["Ga", 0.1684, 0.6679, 0.0525], ["Ga", 0.3339, 0.0007, 0.0519], ["Ga", 0.1697, 0.1684, 0.0531], ["Ga", 0.3334, 0.501, 0.0523], ["Ga", 0.5005, 0.8333, 0.0508], ["Ga", 0.5014, 0.3352, 0.0515], ["Ga", 0.6663, 0.6675, 0.0507], ["Ga", 0.8304, 0.0003, 0.0524], ["Ga", 0.6657, 0.166, 0.0517], ["Ga", 0.8321, 0.5007, 0.0523], ["Ga", 0.9989, 0.8292, 0.0524], ["Ga", 0.9996, 0.3335, 0.0522], ["N", 0.0, 0.5, 0.065], ["N", 0.1667, 0.8333, 0.065], ["N", 0.0, 0.0, 0.065], ["N", 0.1667, 0.3333, 0.065], ["N", 0.3333, 0.6667, 0.065], ["N", 0.3333, 0.1667, 0.065], ["N", 0.5, 0.5, 0.065], ["N", 0.6667, 0.8333, 0.065], ["N", 0.5, 0.0, 0.065], ["N", 0.6667, 0.3333, 0.065], ["N", 0.8333, 0.6667, 0.065], ["N", 0.8333, 0.1667, 0.065], ["Ga", 0.0, 0.5, 0.1043], ["Ga", 0.1667, 0.8333, 0.1043], ["Ga", 0.0, 0.0, 0.1043], ["Ga", 0.1667, 0.3333, 0.1043], ["Ga", 0.3333, 0.6667, 0.1043], ["Ga", 0.3333, 0.1667, 0.1043], ["Ga", 0.5, 0.5, 0.1043], ["Ga", 0.6667, 0.8333, 0.1043], ["Ga", 0.5, 0.0, 0.1043], ["Ga", 0.6667, 0.3333, 0.1043], ["Ga", 0.8333, 0.6667, 0.1043], ["Ga", 0.8333, 0.1667, 0.1043], ["N", 0.1667, 0.6667, 0.1171], ["N", 0.3333, 1.0, 0.1171], ["N", 0.1667, 0.1667, 0.1171], ["N", 0.3333, 0.5, 0.1171], ["N", 0.5, 0.8333, 0.1171], ["N", 0.5, 0.3333, 0.1171], ["N", 0.6667, 0.6667, 0.1171], ["N", 0.8333, 1.0, 0.1171], ["N", 0.6667, 0.1667, 0.1171], ["N", 0.8333, 0.5, 0.1171], ["N", 0.0, 0.8333, 0.1171], ["N", 1.0, 0.3333, 0.1171], ["Ga", 0.1667, 0.6667, 0.1564], ["Ga", 0.3333, 1.0, 0.1564], ["Ga", 0.1667, 0.1667, 0.1564], ["Ga", 0.3333, 0.5, 0.1564], ["Ga", 0.5, 0.8333, 0.1564], ["Ga", 0.5, 0.3333, 0.1564], ["Ga", 0.6667, 0.6667, 0.1564], ["Ga", 0.8333, 1.0, 0.1564], ["Ga", 0.6667, 0.1667, 0.1564], ["Ga", 0.8333, 0.5, 0.1564], ["Ga", 0.0, 0.8333, 0.1564], ["Ga", 1.0, 0.3333, 0.1564], ["N", 0.0, 0.5, 0.1693], ["N", 0.1667, 0.8333, 0.1693], ["N", 0.0, 0.0, 0.1693], ["N", 0.1667, 0.3333, 0.1693], ["N", 0.3333, 0.6667, 0.1693], ["N", 0.3333, 0.1667, 0.1693], ["N", 0.5, 0.5, 0.1693], ["N", 0.6667, 0.8333, 0.1693], ["N", 0.5, 0.0, 0.1693], ["N", 0.6667, 0.3333, 0.1693], ["N", 0.8333, 0.6667, 0.1693], ["N", 0.8333, 0.1667, 0.1693], ["Ga", 0.0, 0.5, 0.2086], ["Ga", 0.1667, 0.8333, 0.2086], ["Ga", 0.0, 0.0, 0.2086], ["Ga", 0.1667, 0.3333, 0.2086], ["Ga", 0.3333, 0.6667, 0.2086], ["Ga", 0.3333, 0.1667, 0.2086], ["Ga", 0.5, 0.5, 0.2086], ["Ga", 0.6667, 0.8333, 0.2086], ["Ga", 0.5, 0.0, 0.2086], ["Ga", 0.6667, 0.3333, 0.2086], ["Ga", 0.8333, 0.6667, 0.2086], ["Ga", 0.8333, 0.1667, 0.2086], ["N", 0.1667, 0.6667, 0.2214], ["N", 0.3333, 1.0, 0.2214], ["N", 0.1667, 0.1667, 0.2214], ["N", 0.3333, 0.5, 0.2214], ["N", 0.5, 0.8333, 0.2214], ["N", 0.5, 0.3333, 0.2214], ["N", 0.6667, 0.6667, 0.2214], ["N", 0.8333, 1.0, 0.2214], ["N", 0.6667, 0.1667, 0.2214], ["N", 0.8333, 0.5, 0.2214], ["N", 0.0, 0.8333, 0.2214], ["N", 1.0, 0.3333, 0.2214], ["H", 0.3333, 1.0, 0.2419], ["H", 0.1667, 0.1667, 0.2419], ["H", 0.3333, 0.5, 0.2419], ["H", 0.5, 0.8333, 0.2419], ["H", 0.6667, 0.6667, 0.2419], ["H", 0.6667, 0.1667, 0.2419], ["H", 0.8333, 0.5, 0.2419], ["H", 0.0, 0.8333, 0.2419], ["H", 1.0, 0.3333, 0.2419], ["O", 0.8059, 0.6543, 0.9605], ["O", 0.6296, 0.8004, 0.8815], ["O", 0.5056, 0.3497, 0.8834], ["Ba", 0.0445, 0.5311, 0.7062], ["Ta", 0.2935, 0.0955, 0.6629], ["Ta", 0.9934, 0.793, 0.6232], ["O", 0.5416, 0.7082, 0.7289], ["O", 0.0323, 0.4205, 0.6538], ["Ba", 0.3464, 0.2266, 0.792], ["Ba", 0.6227, 0.0631, 0.8175], ["Ta", 0.9121, 0.4361, 0.6313], ["O", 0.2627, 0.4877, 0.7163], ["O", 0.3049, 0.6404, 0.9619], ["O", 0.7361, 0.5327, 0.7679], ["O", 0.3644, 0.6299, 0.6015], ["O", 0.0926, 0.1425, 0.8115], ["O", 0.7155, 0.3417, 0.9641], ["O", 0.0011, 0.4835, 0.5983], ["O", 0.969, 0.0972, 0.7607], ["Ta", 0.8393, 0.9331, 0.6715], ["Ba", 0.2238, 0.0229, 0.8735], ["O", 0.4554, 0.2797, 0.6475], ["O", 0.6748, 0.3488, 0.5987], ["Ba", 0.5065, 0.992, 0.7052], ["Ba", 0.986, 0.3905, 0.8771], ["Ba", 0.8053, 0.7906, 0.7425], ["O", 0.5215, 0.0429, 0.6005], ["O", 0.7066, 0.8847, 0.9607], ["O", 0.7597, 0.0982, 0.7243], ["O", 0.1651, 0.2974, 0.9653], ["O", 0.9157, 0.2277, 0.8022], ["O", 0.4505, 0.1633, 0.8355], ["Ta", 0.9071, 0.0186, 0.7973], ["Ta", 0.8904, 0.3779, 0.9466], ["Ba", 0.5179, 0.8462, 0.9279], ["O", 0.9946, 0.9647, 0.6007], ["O", 0.8484, 0.7973, 0.6509], ["O", 0.2663, 0.4157, 0.7939], ["Ta", 0.8418, 0.18, 0.7555], ["Ba", 0.9786, 0.7244, 0.9264], ["O", 0.8561, 0.2021, 0.9626], ["O", 0.1709, 0.8489, 0.9632], ["O", 0.4588, 0.9845, 0.9629], ["O", 0.1492, 0.7376, 0.7911], ["O", 0.9331, 0.8901, 0.8842], ["Ta", 0.5348, 0.2006, 0.6212], ["O", 0.071, 0.4018, 0.9294], ["O", 0.3736, 0.184, 0.9622], ["O", 0.5854, 0.4732, 0.8299], ["Ta", 0.668, 0.3735, 0.7475], ["O", 0.8123, 0.9806, 0.8347], ["O", 0.1369, 0.9317, 0.6475], ["O", 0.6545, 0.8674, 0.6775], ["O", 0.8314, 0.189, 0.599], ["Ta", 0.2663, 0.4705, 0.9453], ["O", 0.0871, 0.2362, 0.5981], ["Ba", 0.876, 0.6136, 0.8109], ["O", 0.729, 0.3133, 0.6452], ["O", 0.7548, 0.35, 0.8497], ["O", 0.3822, 0.1892, 0.6002], ["Ta", 0.1727, 0.8334, 0.7584], ["Ta", 0.5797, 0.3345, 0.8512], ["O", 0.2092, 0.0152, 0.7618], ["O", 0.0888, 0.5071, 0.8202], ["Ba", 0.958, 0.0715, 0.9371], ["O", 0.1572, 0.0116, 0.9254], ["O", 0.8421, 0.0942, 0.8921], ["O", 0.1335, 0.8086, 0.6], ["Ta", 0.8061, 0.939, 0.872], ["Ta", 0.3102, 0.0102, 0.9438], ["O", 0.6938, 0.2337, 0.7665], ["O", 0.7303, 0.9906, 0.7814], ["O", 0.3511, 0.7356, 0.6844], ["O", 0.9064, 0.0938, 0.648], ["Ba", 0.4218, 0.552, 0.863], ["O", 0.321, 0.8258, 0.7427], ["O", 0.4797, 0.3061, 0.7459], ["O", 0.7439, 0.4289, 0.7134], ["O", 0.3141, 0.0652, 0.6979], ["O", 0.8431, 0.4355, 0.9152], ["O", 0.1301, 0.7985, 0.8448], ["O", 0.9442, 0.6146, 0.6432], ["Ba", 0.2591, 0.4013, 0.6369], ["O", 0.4397, 0.4923, 0.9638], ["O", 0.891, 0.8458, 0.7929], ["O", 0.447, 0.0508, 0.6501], ["Ba", 0.6719, 0.5031, 0.6679], ["O", 0.239, 0.6355, 0.8649], ["Ta", 0.4194, 0.6287, 0.6996], ["Ba", 0.4763, 0.8337, 0.6338], ["Ba", 0.3686, 0.6531, 0.7695], ["O", 0.4696, 0.5507, 0.6717], ["O", 0.2023, 0.1966, 0.6692], ["Ba", 0.5825, 0.4263, 0.9334], ["O", 0.976, 0.3564, 0.7456], ["O", 0.3778, 0.9851, 0.9113], ["O", 0.3988, 0.7929, 0.8191], ["O", 0.7265, 0.91, 0.6018], ["O", 0.9333, 0.9571, 0.7027], ["O", 0.0013, 0.5363, 0.9664], ["O", 0.1566, 0.3361, 0.8502], ["Ba", 0.1807, 0.1854, 0.7217], ["Ta", 0.1061, 0.3358, 0.8149], ["O", 0.8406, 0.681, 0.5999], ["Ta", 0.9047, 0.0773, 0.6107], ["Ta", 0.2154, 0.7011, 0.8322], ["O", 0.0187, 0.7298, 0.7371], ["O", 0.3578, 0.5026, 0.9134]]}, "definitions": "The barrier for holes is the channel's valence edge less the insulator's, and that for electrons is the insulator's conduction edge less the channel's. By our own rule, the glass's valence edge passes over one filled level for every 20 anions, which in oxides usually puts it 0.2 to 0.7 eV under the highest, and with nitrogen can put it further. Its conduction edge passes over up to as many empty levels that are spread over fewer than ten atoms.", "run_times": ["r²SCAN and HSE06 on the channel's crystal (4 atoms): 11 s on 16 vCPUs (Intel Xeon).", "melt, quench and vibrations of the glass with PET-MAD, 6 runs (99 atoms): 1,516 to 2,154 s each on 4 vCPUs (AMD EPYC).", "r²SCAN relaxation of the glass in the DFT code, 6 runs (99 atoms): 281 to 821 s each on 16 vCPUs (AMD EPYC, Intel Xeon).", "levels of the glass in the DFT code, once with HSE06 and twice with dielectric-dependent PBE0, 6 runs (99 atoms): 267 to 786 s each on 16 vCPUs (AMD EPYC, Intel Xeon).", "melt and quench of the insulator on the channel with PET-MAD, 10 runs (276 atoms): 666 to 1,344 s each on 16 vCPUs (AMD EPYC, Intel Xeon).", "r²SCAN relaxation of the stack in the DFT code, 10 runs (366 atoms): 600 to 1,036 s each on 16 vCPUs (AMD EPYC, Intel Xeon)."]}